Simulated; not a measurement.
{"formula": "Sm(IO3)3·2H2O", "space_group": "P-1", "property": "refractive index and optical absorption", "method": {"name": "r²SCAN+rVV10 by independent particles, moved to HSE06's gap, without excitons, local fields, phonons or spin–orbit coupling", "program": "our DFT code"}, "notes": ["Local fields would lower the index and the absorption most for light polarised perpendicular to its layers. In our tests on four layered semiconductors, that index less the one within the layers was 0.2 to 0.6 too high, so a large birefringence may be half the real one, and a small one many times too small or of the wrong sign. If p, d or f levels of I form a band edge, spin–orbit coupling mixes them, which can brighten a weak or forbidden transition, though not one that parity forbids, and can shrink the spread between polarisations. The 4f electrons of Sm are held in the core, so every transition from or to them is missing, and the real crystal can absorb light below these onsets.", "Coordinates of k are in the reciprocal axes of the conventional cell.", "The remaining notes are on the crystal's structure and ground state.", "Sm is calculated as trivalent, with its 4f electrons held in the core, so their moment and levels are left out. Its PAW file is pslibrary's, regenerated with an added f projector that was set by agreement with VASP.", "Sm's empty 4f level may really lie below the conduction band, and narrow the gap.", "The gap in r²SCAN+rVV10 is usually too narrow, unless a real 4f level lies inside it.", "The ground state's values with spin–orbit coupling are our DFT code's without it, plus the changes that VASP finds in r²SCAN, since our DFT code can't add it with our PAW files that hold 4f electrons in the core."], "structure": {"cell": {"a": 7.064, "b": 7.091, "c": 10.577, "alpha": 93.65, "beta": 104.86, "gamma": 109.51}, "sites": [["Sm", "2i", 0.1215, 0.4122, 0.2905], ["H", "2i", 0.1147, 0.2571, 0.9014], ["H", "2i", 0.1928, 0.0766, 0.8949], ["H", "2i", 0.1831, 0.006, 0.3098], ["H", "2i", 0.2953, 0.0815, 0.2033], ["I", "2i", 0.2838, 0.7319, 0.035], ["I", "2i", 0.2761, 0.3551, 0.6722], ["I", "2i", 0.3097, 0.8557, 0.5708], ["O", "2i", 0.0945, 0.6346, 0.1269], ["O", "2i", 0.0916, 0.8642, 0.629], ["O", "2i", 0.1072, 0.8125, 0.9124], ["O", "2i", 0.1508, 0.7465, 0.3989], ["O", "2i", 0.2281, 0.1218, 0.2656], ["O", "2i", 0.2181, 0.558, 0.7507], ["O", "2i", 0.2359, 0.2235, 0.8953], ["O", "2i", 0.2888, 0.4696, 0.523], ["O", "2i", 0.3991, 0.1194, 0.5458], ["O", "2i", 0.4449, 0.9742, 0.1373], ["O", "2i", 0.4445, 0.5467, 0.2379]], "relaxed_in": "r²SCAN+rVV10", "starting_structure": "a calculated one from the Materials Project"}, "values": {"refractive_index_at_long_wavelengths": 1.93, "electronic_permittivity": 3.71, "refractive_index_at_589_nm": 1.97, "refractive_index_at_589_nm_by_polarisation": {"at 12° from b": 1.93, "at 44° from a": 1.97, "at 15° from c": 2.0}, "birefringence_at_long_wavelengths": 0.063, "birefringence_at_589_nm": 0.069, "abbe_number": 31, "onset_of_direct_absorption_at_1_per_μm_eV": 5.22, "onset_above_band_gap_eV": 0.1, "onset_of_direct_absorption_at_10_per_μm_eV": 5.46, "direct_absorption_at_589_nm_per_μm": 0, "efficiency_of_an_ideal_solar_cell_0.5_μm_thick_by_direct_absorption_percent": 0.0}, "ground_state": {"method": "r²SCAN+rVV10", "program": "our DFT code", "energy_above_hull_meV_per_atom": 0, "magnetic_order_without_4f_moments": "none"}, "notes_on_the_results": {"notes": ["Every transition is moved up by 0.99 eV, which makes the least direct gap 5.12 eV, as in HSE06. That is also its band gap.", "The transition across r²SCAN+rVV10's least direct gap, at the zone-boundary point k = (0.5, 0, 0), is forbidden or nearly so: its Kane energy 2|p|²/m is under 0.01 eV. The first transition at that point whose mean Kane energy is 1 eV or more lies 0.48 eV higher.", "Some polarisation reaches 1 per μm at 5.20 eV, and at 5.36 eV all of them do, a spread of 0.16 eV. The first polarisation lies at 19° from a and the last at 42° from b, 87° apart.", "Up to 12 eV, the mean ε₂, smoothed by 0.1 eV, has peaks of 4.7 at 6.5 eV and 4.5 at 8.0 eV.", "The onsets share the error of HSE06's gap. In our tests on crystals other than halides to which it gave 4 to 6 eV, HSE06 missed 14 measured band gaps by 0.4 eV on average, nearly always too narrow, and 28 edges of absorption by as much, either way."], "on_the_method": {"known_error": "We have no test with 4f electrons held in the core, and in our tests on 54 other crystals with direct gaps over 1.2 eV, it missed the refractive index measured below the gap by 3% on average."}}, "run_times": {"this_property": ["Our DFT code, HSE06 single point with band energies (38 atoms, 18 k-points, bands at 7 k-points): 7.2 min on 16 vCPUs (AMD EPYC).", "Our DFT code, r²SCAN+rVV10 single point with independent-particle optics, 2 runs (38 atoms, 48 k-points): 46 s (1 k-point for the optics, 73 empty bands) and 12 min (116 empty bands, k·p interpolation between the k-points) on 16 vCPUs (AMD EPYC).", "Together these used 5.4 vCPU-hours."]}}